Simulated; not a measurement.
{"property": "adsorption energy", "adsorbate": "EtOH", "adsorbate_name": "ethanol", "adsorbate_formula": "C2H6O", "surface": "bare C54-TiSi₂(001)", "series": ["Adsorption of water and the alcohols, ROH, on bare C54-TiSi₂(001), changing the group R", "Adsorption of ethyl compounds, EtX, on bare C54-TiSi₂(001), changing the head group X", "Adsorption of EtOH on bare silicides and aluminides, changing the compound"], "definition": "The energy of the slab with one adsorbate, less those of the relaxed clean slab and the free adsorbate, so that a negative one means binding. It has no zero-point, thermal or spin–orbit term.", "method": "Plane-wave PAW DFT, with a dipole correction and Gaussian smearing of 0.2 eV, extrapolated to none. r²SCAN+rVV10 relaxed the slabs at a cutoff of 570 eV with a shifted 2×2 mesh, and their energies are single points with a Γ-centred 3×3 mesh. rev-vdW-DF2, vdW-DF2 and optB88-vdW each relaxed the lowest structure and its references again, with no search of its own (so a looser form may be lower in it) and with the slab scaled to its own lattice, at 510 eV (570 for vdW-DF2 and optB88-vdW). The free adsorbate is in a box, at Γ with 0.01 eV of smearing, relaxed from a conformer that the learned potential OrbMol chose. The DFT code's cutoffs are the middle of a smooth edge, and its single points have its search for lower electronic states. The slab's runs have no spin.", "slab": "The slab was cut from the bulk crystal, with 4 atomic layers. The lowest 2 are held at the bulk's places. Its cell has 32 Ti and 64 Si, and one adsorbate on one side, which is 0.64 per nm².", "search": "The learned potential PET-MAD with D3 and another learned potential proposed poses from 240 starts and 48 further moves. DFT took a few steps in 10 trials, and went on to relax 4. The search was for the whole molecule, and didn't look for its reactions, whose products may lie much lower. Starts were put in contact, so a barrier may lie between the gas and a structure here.", "known_errors": "This sort of face wasn't checked against measurements. On others r²SCAN+rVV10 mostly bound small adsorbates too strongly, with mean errors of 23% for atoms, radicals and CO on bare metals, 31% for other molecules there and 41% on bare conducting compounds. Against the RPA on its own structures, on Cu, Ru, Mo and TiN, r²SCAN+rVV10 bound molecules more strongly by 0.42 eV on average (44%, in 38 cases), and atoms and radicals by 0.45 eV (12%, in 17). rev-vdW-DF2 did so by 21% and 13%. In 70 random cases, two searches that were at least as thorough as this one differed by over 0.05 eV in five (by up to 1.2 eV, or about 50%), and in a sixth only one of them found a minimum with the molecule whole. So a lower structure is missed in a few per cent or more. In 25 cases, 1.3 to 2 times the area moved the energy by 0.02 eV on average (1%), and 0.19 at most. On ten metallic faces two more held layers moved CO's and O's energies by 0.06 eV on average (2%), and by 0.13 at most.", "notes": ["This four-layer slab takes a slight (2×1) distortion, which is calculated and not a measured one.", "The energies here count from a higher, metastable form."], "adsorption_energy_eV": {"r²SCAN+rVV10": -1.24, "rev-vdW-DF2": -1.15, "vdW-DF2": null, "optB88-vdW": null}, "why_null": {"vdW-DF2": "The slab doesn't keep its form in that functional, where atoms of the clean one moved by up to 1.0 Å.", "optB88-vdW": "The slab doesn't keep its form in that functional, where atoms of the clean one moved by up to 1.2 Å."}, "agreement": "The 2 functionals agree on the sign. They span 0.09 eV, or 7% of r²SCAN+rVV10's value.", "log10_of_the_desorption_rate_per_s": {"about": "Only an estimate, which takes the binding energy for the barrier. Its prefactor of 1e16 per second is assumed, and could be off by two or three powers of ten. Each 0.1 eV of error in the energy is about another, and r²SCAN+rVV10 mostly binds too strongly, so the true rate is probably higher, and may lie outside the range. A reaction may come first.", "150 °C": {"r²SCAN+rVV10": 1, "range_over_the_functionals": [1, 2]}, "300 °C": {"r²SCAN+rVV10": 5, "range_over_the_functionals": [5, 6]}}, "in_r²SCAN+rVV10": {"geometry": {"about": "A bond here is a distance within 0.4 Å of the sum of two covalent radii, or 0.3 Å with H.", "binding": "Its O is bonded to 1 Ti of the surface.", "bonds_to_the_surface": {"adsorbate O (which had bonds to 1 C and 1 H) to surface Ti": {"ang": [2.13], "bond_index_ICOBI": [0.31]}}, "height_of_its_lowest_O_over_the_outermost_Si_and_Ti_ang": 2.23, "its_most_changed_bonds_free_and_adsorbed_ang": {"C–O": [[1.426, 1.449]]}, "angles_free_and_adsorbed_deg": {"at its bonded O": [[108.3], [111.4]]}, "largest_move_in_the_slab_but_for_H_ang": {"Ti": 0.12}, "shortest_distance_to_its_periodic_images_ang": 9.84}, "parts_of_the_energy_eV": {"straining_the_slab": 0.06, "straining_the_adsorbate": 0.04, "joining_the_two_in_those_shapes": -1.34}, "rVV10's_term_within_the_whole_eV": -0.24, "bader_charges_e": {"net_on_the_adsorbate's_atoms": -0.01, "at_its_closest_bonds_before_and_after": {"adsorbate O (which had bonds to 1 C and 1 H)": [-1.11, -1.2], "surface Ti": [1.23, 1.36]}}, "dipole_of_the_free_adsorbate_debye": 1.54, "work_function_clean_and_covered_eV": [3.84, 3.24], "d_band_centre_of_the_clean_site_from_the_fermi_level_eV": {"Ti": 0.97}, "structure": {"about": "In Å, from the slab's nearest atom, with z along the outward normal.", "cell_ang": [[12.547, 0.0, 0.0], [-1.763, 12.492, 0.0], [0.0, 0.0, 27.0]], "adsorbate": ["C -1.32 1.30 3.74", "C -0.99 -0.06 3.17", "O 0.02 0.04 2.13", "H -1.68 1.97 2.95", "H -0.44 1.75 4.21", "H -2.09 1.20 4.50", "H -0.63 -0.75 3.93", "H -1.85 -0.50 2.66", "H 0.80 0.51 2.45"], "nearest_atoms_of_the_slab": ["Ti 0.00 0.00 0.00", "Si 1.92 1.95 -0.05", "Si -2.71 0.69 -0.13", "Si -0.86 2.71 -0.04", "Si 2.78 -0.43 -0.05", "Si -1.67 -2.35 -0.12", "Si 0.86 -2.46 -0.14", "Ti -3.59 3.13 -0.12", "Ti -4.34 -1.65 -0.13", "Si -1.70 5.07 -0.06"]}}, "as_the_other_functionals_relaxed_it": {"rev-vdW-DF2": {"lattice_longer_by_percent": 0.6, "bond_from_its_O_to_Ti_ang": 2.15}}, "orbital_levels_from_the_vacuum_eV": {"about": "An empty level within 1.2 eV of the vacuum is left out.", "r²SCAN+rVV10": {"free_adsorbate": {"highest_filled": -6.51}}}, "runs_below": "They are those on the slab with its adsorbate, and any that ran out of memory. The references' had like inputs, and are left out with their warnings. The first steps were stopped after six on purpose, which the DFT code can call a failure.", "run_times": ["relaxations with a learned potential, and not DFT (105 atoms): 31 s on one shared H100.", "search for poses with the learned potential PET-MAD-S 1.6.0 and D3 (105 atoms): 900 s on 16 vCPUs (Intel Xeon).", "r²SCAN+rVV10 first steps from several poses in the DFT code, 3 runs (105 atoms): 741 to 974 s each on 8 vCPUs (AMD EPYC).", "r²SCAN+rVV10 relaxation, 4 runs (105 atoms): 104 to 812 s each on 8 vCPUs (AMD EPYC).", "r²SCAN+rVV10 single point, 4 runs (105 atoms): 249 to 502 s each on 16 vCPUs (AMD EPYC).", "rev-vdW-DF2 relaxation (105 atoms): 335 s on 8 vCPUs (Intel Xeon).", "rev-vdW-DF2 single point (105 atoms): 83 s on 16 vCPUs (AMD EPYC).", "vdW-DF2 relaxation (105 atoms): 1,352 s on 8 vCPUs (Intel Xeon).", "vdW-DF2 single point (105 atoms): 120 s on 16 vCPUs (AMD EPYC).", "optB88-vdW relaxation (105 atoms): 1,775 s on 8 vCPUs (AMD EPYC).", "optB88-vdW single point (105 atoms): 92 s on 16 vCPUs (AMD EPYC)."]}